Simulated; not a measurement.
{"formula": "ThNiAl4Si2", "space_group": "P4/mmm", "property": "relaxed structure and formation energy", "method": {"name": "r²SCAN", "program": "our DFT code", "known_error": "On alloys and other crystals with few anions or none in our tests, it missed measured formation enthalpies by 0.05 eV per atom and volumes by 1.5% on average. Its competing phases and elements may have used any of our builds. Put on one zero, their energies agreed within 0.13 meV per atom in nine of ten, but about one magnetic run in fifty ended in another state."}, "notes": ["A learned potential took the relaxation's first steps, and DFT finished it. No distortion of lower symmetry was looked for, except any that an order of spins or orbitals brings, so the crystal may be unstable against one.", "The values with spin–orbit coupling rest on a further run, with no atom moved. All the others leave it out. In our tests on ThN and ThTe, the coupling raised the formation energy by 0.01 eV per atom in our DFT code, but by 0.06 and 0.03 in VASP.", "The hull is built from a list of measured and predicted phases of these elements, in the same method. Most of those were relaxed by a learned potential and then loosely by DFT, which in a few left the potential's cell as it was.", "In our tests the cohesive energies of 22 transition metals missed by 0.4 eV per atom on average, and a compound carries its elements' errors in proportion.", "In our tests the cohesive energies of Th to Cm missed by up to 1 eV per atom.", "The states at the Fermi level are averaged over about 0.1 eV.", "The formation energy is relative to fcc Th, ferromagnetic fcc Ni, fcc Al and diamond Si.", "Our list of phases has no other structure of this formula, so none was compared.", "Thorium has no stable isotope, so this crystal is radioactive."], "structure": {"cell": {"a": 4.053, "c": 8.351}, "sites": [["Th", "1a", 0, 0, 0], ["Ni", "1b", 0, 0, 0.5], ["Al", "4i", 0, 0.5, 0.3417], ["Si", "2h", 0.5, 0.5, 0.1489]], "relaxed_in": "r²SCAN", "before_relaxation": {"source": "a guess, made by putting other elements into another crystal's structure, and relaxing or resizing it with learned potentials", "space_group": "P4/mmm", "cell": {"a": 4.133, "c": 7.963}, "sites": [["Th", "1a", 0, 0, 0], ["Ni", "1b", 0, 0, 0.5], ["Al", "4i", 0, 0.5, 0.3363], ["Si", "2h", 0.5, 0.5, 0.1461]]}}, "values": {"formation_energy_eV_per_atom": -0.442, "energy_above_hull_meV_per_atom": 1, "cohesive_energy_eV_per_atom": 4.73, "band_gap_eV": 0.0, "states_at_fermi_level_per_eV_per_atom": 0.44, "unenhanced_sommerfeld_coefficient_mJ_per_K2_per_mol_of_atoms": 1.04, "density_g_per_cm3": 5.51, "volume_Å3_per_atom": 17.14, "magnetic_order": "none", "formation_energy_with_spin_orbit_eV_per_atom": -0.439, "band_gap_with_spin_orbit_eV": 0.0, "states_at_fermi_level_with_spin_orbit_per_eV_per_atom": 0.44, "dimensions_of_bonding": 3, "is_polar": false, "nearest_neighbours_Å": {"Ni–Al": 2.42, "Si–Si": 2.49, "Th–Si": 3.12}, "neighbours": {"Th": "8 Si at 3.12 Å and 8 Al at 3.50 Å", "Ni": "8 Al at 2.42 Å [cube]", "Al": "2 Ni at 2.42 Å, 2 Si at 2.59 Å, 5 Al (1 at 2.64 and 4 at 2.87 Å) and 2 Th at 3.50 Å", "Si": "1 Si at 2.49 Å, 4 Al at 2.59 Å and 4 Th at 3.12 Å"}, "lowest_mixture_of_other_formulas": [{"formula": "NiAl3", "space_group": "Pnma", "share_of_atoms": 0.5, "formation_energy_eV_per_atom": -0.412, "structure_is_from": "the Materials Project"}, {"formula": "ThAlSi2", "space_group": "P-3m1", "share_of_atoms": 0.5, "formation_energy_eV_per_atom": -0.475, "structure_is_by_analogy": true}], "energy_above_that_mixture_meV_per_atom": 1}, "notes_on_the_results": {"notes": ["No lower state came from starting with parallel or opposed spins."]}, "run_times": {"relaxation_and_ground_state": ["The learned potential PET-OMat, first guess at the structure, which DFT may not use (8 atoms): 8 s on 4 vCPUs (AMD EPYC).", "Our DFT code, r²SCAN single point, 10 runs: from 7 s (8 atoms, 294 k-points, light settings) to 36 s (16 atoms, 147 k-points, spin-polarised, light settings) on 4 vCPUs (Intel Xeon), summing to 3.2 min.", "Our DFT code, r²SCAN single point (16 atoms, 144 k-points, spin-polarised, light settings): 13 s on 16 vCPUs (Intel Xeon).", "Our DFT code, r²SCAN relaxation (8 atoms, 294 k-points, 9 steps): 28 s on 4 vCPUs (Intel Xeon).", "Our DFT code, r²SCAN relaxation (8 atoms, 576 k-points, 7 steps): 15 s on 16 vCPUs (Intel Xeon).", "Our DFT code, r²SCAN single point with band energies (8 atoms, 300 k-points, bands at 160 k-points): 10 s on 4 vCPUs (Intel Xeon).", "Our DFT code, r²SCAN single point with density of states (8 atoms, 128 k-points, 1,024-point k-mesh for the density of states): 14 s on 4 vCPUs (Intel Xeon).", "Our DFT code, r²SCAN+SOC single point with density of states (8 atoms, 128 k-points, 1,024-point k-mesh for the density of states): 18 s on 16 vCPUs (Intel Xeon).", "Together these used 29 vCPU-minutes."]}}